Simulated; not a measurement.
{"formula": "Ba4PbSeBr2", "space_group": "P2/m", "property": "band gap", "method": {"name": "HSE06, without phonons or spin–orbit coupling, but for the values that name the coupling", "program": "dft", "known_error": "In our tests HSE06 closed several narrow gaps, of up to 0.3 eV, and an optical one of 0.75 eV. A zero can also be false where the real crystal has a lower symmetry."}, "notes": ["The calculation keeps the crystal's symmetry, so it could miss a gap that needs orbitals or charges to order, or atoms to pair."], "structure": {"cell": {"a": 8.261, "b": 4.882, "c": 8.398, "beta": 110.2}, "sites": [["Ba", "2m", 0.2298, 0, 0.742], ["Ba", "2n", 0.2378, 0.5, 0.2495], ["Pb", "1a", 0, 0, 0], ["Se", "1f", 0, 0.5, 0.5], ["Br", "1e", 0.5, 0.5, 0], ["Br", "1g", 0.5, 0, 0.5]], "relaxed_in": "r²SCAN+rVV10", "starting_structure": "a calculated one from the Alexandria database"}, "values": {"band_gap_eV": 0.0, "band_gap_with_spin_orbit_eV": 0.0}, "ground_state": {"method": "r²SCAN+rVV10", "program": "dft", "energy_above_hull_meV_per_atom": 58, "band_gap_eV": 0.0, "band_gap_with_spin_orbit_eV": 0.0, "magnetic_order": "none"}, "notes_on_the_results": {"notes": ["The valence and conduction bands overlap, by at least 0.08 eV.", "When HSE06 is made self-consistent with spin–orbit coupling, any gap is still under 0.05 eV.", "The remaining notes are on the crystal's structure and ground state.", "Spin–orbit coupling takes the ground state's density of states at the Fermi level from 0.22 to 0.27 per eV per atom."]}, "run_times": {"this_property": ["HSE06 single point with band energies (8 atoms, 54 k-points, bands at 9 k-points): 46 s on 16 vCPUs (Intel Xeon).", "HSE06+SOC single point with band energies (8 atoms, 54 k-points, bands at 2 k-points): 2.2 min on 32 vCPUs (Intel Xeon).", "Together these used 84 vCPU-minutes."]}}